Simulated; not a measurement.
{"formula": "SrFeIrAs2", "space_group": "I-4m2", "property": "Bader charges", "method": {"name": "r²SCAN, with Bader's analysis of the density", "program": "our DFT code", "known_error": "In our tests on over 100 crystals, our DFT code's and VASP's mean charges of an element differed by 0.01 e in the median, and by about 0.3 e at most, in perchlorates, where our DFT code's match a calculation with all the electrons."}, "notes": ["A Bader charge is not an oxidation state: in a salt it's usually smaller, and in an alloy it also counts how the atoms share the space.", "Our own script averages the atoms' charges, and gives any maximum of the density on a bond between two like atoms of a non-metal or metalloid to those atoms.", "Electrons between the atoms, as in an electride, count as an atom's unless the density has a maximum there.", "The values leave out spin–orbit coupling.", "The remaining notes are on the crystal's structure and ground state.", "r²SCAN puts the magnetic metals Cr, Fe and Co too low in energy beside many of their compounds, so one that has been made can seem unstable, most of all where that element is among its competing phases.", "r²SCAN can give a metal moments that are too large, or that the real one lacks, and can choose the wrong order."], "values": {"mean_charges_e": {"Sr": 1.43, "Fe": 0.63, "Ir": -0.73, "As": -0.67}, "mean_basin_volumes_Å3": {"Sr": 19.1, "Fe": 12.1, "Ir": 22.1, "As": 23.1}}, "structure": {"cell": {"a": 4.028, "c": 12.27}, "sites": [["Sr", "2a", 0, 0, 0], ["Fe", "2c", 0, 0.5, 0.25], ["Ir", "2d", 0, 0.5, 0.75], ["As", "4e", 0, 0, 0.3631]], "relaxed_in": "r²SCAN", "starting_structure": "a calculated one from the Open Quantum Materials Database"}, "ground_state": {"method": "r²SCAN", "program": "our DFT code", "energy_above_hull_meV_per_atom": 108, "magnetic_order": "antiferromagnetic"}, "run_times": {"this_property": ["Our DFT code, r²SCAN single point with Bader charges (10 atoms, 432 k-points, spin-polarised): 70 s on 16 vCPUs (AMD EPYC)."]}}